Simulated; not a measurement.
{"formula": "Ti4Nb3", "space_group": "I4/mmm", "property": "electric field gradients and quadrupole couplings", "method": {"name": "r²SCAN", "program": "dft", "known_error": "In our tests on 74 crystals, none a known magnet or with a U, 83 quadrupole couplings lay typically 10% from the measured ones, but small ones can be far off, and in four salts with nearly degenerate d orbitals Fe's Mössbauer splittings were mostly 1.6 to 3 times too large."}, "notes": ["The gradients are for atoms at rest. Vzz is the tensor's principal value of largest size. A coupling is the size of eQVzz/h, for the isotope's tabulated quadrupole moment Q (Stone, IAEA, INDC(NDS)-0833, 2021). A site's number counts its element's sites in the structure's order.", "The gradients are those of the magnetic state, whose order, uneven filling of the orbitals or slight distortion can give a site a gradient or an asymmetry that the structure's symmetry forbids. Where it makes a site's atoms differ, the largest is given. An NQR line leaves out the hyperfine field of that order, which would split it.", "The remaining notes are on the crystal's structure and ground state.", "r²SCAN can give a metal moments that are too large, or that the real one lacks, and can choose the wrong order."], "caution": "Some of these results are doubtful; see the notes after them.", "structure": {"cell": {"a": 3.291, "c": 22.861}, "sites": [["Ti", "4e", 0, 0, 0.1444], ["Ti", "4e", 0, 0, 0.4311], ["Nb", "2a", 0, 0, 0], ["Nb", "4e", 0, 0, 0.2838]], "relaxed_in": "r²SCAN", "starting_structure": "a calculated one from the Alexandria database"}, "values": {"sites": {"Ti1": {"Vzz_1e21_V_per_m2": -0.32, "asymmetry": 0.32, "isotope": "49Ti", "quadrupole_coupling_size_MHz": 1.89, "highest_NQR_line_MHz": 0.402}, "Ti2": {"Vzz_1e21_V_per_m2": 0.06, "asymmetry": 0.57, "isotope": "49Ti", "quadrupole_coupling_size_MHz": 0.343, "highest_NQR_line_MHz": 0.071}, "Nb1": {"Vzz_1e21_V_per_m2": 2.09, "asymmetry": 0.33, "Vzz_axis": "along c", "isotope": "93Nb", "quadrupole_coupling_size_MHz": 16.2, "highest_NQR_line_MHz": 2.68}, "Nb2": {"Vzz_1e21_V_per_m2": -0.45, "asymmetry": 0.34, "Vzz_axis": "at right angles to c", "isotope": "93Nb", "quadrupole_coupling_size_MHz": 3.45, "highest_NQR_line_MHz": 0.569}}}, "ground_state": {"method": "r²SCAN", "program": "dft", "energy_above_hull_meV_per_atom": 48, "magnetic_order": "antiferromagnetic"}, "notes_on_the_results": {"notes": ["At Nb2, a coarser mesh of k-points changes the gradient by 24%.", "By Löwdin's projections, Nb1's d orbitals hold 4.62 electrons, and dxy + dx²−y² − (dxz + dyz)/2 − dz² is +0.02, with z along the axis of Vzz; Nb2's d orbitals hold 4.54 electrons, and dxy + dx²−y² − (dxz + dyz)/2 − dz² is −0.01, with z along the axis of Vzz. These counts move charge from anions to cations, so they compare only between sites with like neighbours, and to about 0.03 electron. A positive imbalance makes Vzz more positive, but uneven p orbitals, which aren't counted, often outweigh it.", "At Ti1 and Ti2, a coarser mesh of k-points may change the gradient by up to a quarter, or by 0.04 × 10²¹ V/m² where it is small.", "The remaining notes are on the crystal's structure and ground state.", "In its magnetic order, a distortion strains the crystal by up to 0.2%, which is averaged out in the structure that is given."]}, "run_times": {"this_property": ["r²SCAN single point with electric field gradients, 2 runs (14 atoms, spin-polarised): 22 s (432 k-points) and 97 s (800 k-points) on 16 vCPUs.", "r²SCAN single point (14 atoms, 432 k-points, spin-polarised): 76 s on 16 vCPUs (Intel Xeon).", "Together these used 52 vCPU-minutes."]}}